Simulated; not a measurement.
{"formula": "Ce3Al", "space_group": "P6_3/mmc", "property": "a calculation that gave no result", "of": "the elastic constants, and the bulk, shear and Young's moduli, in a hybrid", "method": {"name": "small strains in a hybrid, starting from the crystal as relaxed in r²SCANh", "program": "dft", "in_general": "The crystal is strained slightly along each independent direction, in the hybrid that relaxed it and its own magnetic order. Each cell's atoms are relaxed on a coarse k-mesh, and r²SCAN's change of stress on a fine one corrects for that, except in a magnetic or correlated insulator, or where a strain nearly closes r²SCAN's gap. The moduli are Hill's means at 0 K. The DFT code relaxes the crystal and each strained cell's atoms, and gives the stresses. Our own scripts combine them and fit the constants."}, "notes": ["Its times may leave out other runs that it had begun."], "structure": {"cell": {"a": 7.111, "c": 5.44}, "sites": [["Ce", "6h", 0.8192, 0.6384, 0.25], ["Al", "2c", "1/3", "2/3", 0.25]], "relaxed_in": "r²SCANh", "starting_structure": "a measured one from the Crystallography Open Database"}, "notes_on_the_results": {"notes": ["The electrons did not reach self-consistency."]}, "run_times": {"this_calculation": ["r²SCAN relaxation in a fixed cell for the elastic constants, 3 runs (8 atoms, 1,300 k-points, spin-polarised, 3 steps): 81 to 87 s each on 16 vCPUs (AMD EPYC), summing to 4.2 min.", "r²SCAN relaxation in a fixed cell for the elastic constants, with its SCF unconverged, 4 runs (8 atoms, 1,300 k-points, spin-polarised): 5.8 to 13 min each on 16 vCPUs (AMD EPYC), summing to 37 min.", "Together these used 11 vCPU-hours."]}}